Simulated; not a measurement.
{"formula": "V2CrIr2CuAl2", "space_group": "P-4m2", "property": "magnetocrystalline anisotropy and orbital moments", "method": {"name": "r²SCAN with spin–orbit coupling, in the projected form, by second variation, summed by tetrahedra, without the spins' canting", "program": "dft", "known_error": "On 20 ferromagnetic metals in our tests, given their measured structures and orders, it had the measured easy direction for 16 and the anisotropy constant within a factor of two for 10, but another order can reverse its sign. r²SCAN has no unique form for spins that can tilt. On 60 random magnets with small cells, in the DFT code but with smearing, older PAW data and coarser k-meshes, the spin–orbit part in its multicollinear form, which we trust less, differed from the projected form's by a median of 21%, and had the other sign for 6."}, "notes": ["With so heavy an element, second variation can be a third off a self-consistent result.", "The anisotropy is for 0 K, and includes the dipolar energy. We haven't tested the orbital moments against measurements.", "An element's sites are numbered as they come in the structure.", "The remaining notes are on the crystal's structure and ground state.", "r²SCAN puts the magnetic metals Cr, Fe and Co too low in energy beside many of their compounds, so one that has been made can seem unstable, most of all where that element is among its competing phases.", "r²SCAN can give a metal moments that are too large, or that the real one lacks, and can choose the wrong order."], "structure": {"cell": {"a": 4.192, "c": 6.04}, "sites": [["V", "2g", 0, 0.5, 0.2375], ["Cr", "1a", 0, 0, 0], ["Ir", "1b", 0.5, 0.5, 0], ["Ir", "1d", 0, 0, 0.5], ["Cu", "1c", 0.5, 0.5, 0.5], ["Al", "2g", 0, 0.5, 0.7407]], "relaxed_in": "r²SCAN", "starting_structure": "a calculated one from the Open Quantum Materials Database"}, "values": {"anisotropy_constant_MJ_per_m3": -3.04, "anisotropy_energy_meV_per_magnetic_atom": -0.67, "easy_plane_at_right_angles_to": "c", "direction_is_clear_of_the_k_point_error": true, "orbital_moments_μB": {"spins along c": {"V": -0.001, "Cr": 0.039, "Ir1": 0.024}, "spins along a": {"V": 0.005, "Cr": 0.02, "Ir1": 0.038}}}, "ground_state": {"method": "r²SCAN", "program": "dft", "energy_above_hull_meV_per_atom": 62, "magnetic_order": "antiferromagnetic"}, "notes_on_the_results": {"notes": ["In the calculated order, spins are opposed in all of the Cr–V pairs at 2.54 Å. The real crystal's pattern can be another.", "Spin–orbit coupling is added to the collinear state by second variation. In r²SCAN the spin moments within atomic spheres are V ±0.86, Cr ±1.61, Ir1 ±0.11 μB. The magnetic atoms are taken to be those of V and Cr.", "The spins lie in the plane at right angles to c. Along c they cost 0.67 meV per magnetic atom more, so K = −3.04 MJ/m³, to within about 0.10 from the k-points and how they are summed.", "In meV per magnetic atom, the energy along a less that along c is made of −0.63 from spin–orbit coupling in second variation with smearing, −0.04 from removing the smearing and +0.00 from the dipolar fields between the atoms (without a sample's shape). Half the change in each element's spin–orbit energy is V +0.04, Cr +0.00, Ir −0.66, Cu −0.01, Al +0.00. That splits what two elements cause together equally between them, and would add up to the first part if second order were exact.", "Orbital moments are means over a site's atoms, projected on orthogonalised (Löwdin) atomic orbitals, in second variation, and positive where parallel to the atom's spin.", "The dipolar part is summed over the spin density of the run without spin–orbit coupling. It leaves out each atom's field on itself, taking an atom to be all the points that lie nearest to it.", "In its projected form, r²SCAN sees the spin density only along the direction that is being tested, so a tilt of the spins away from that direction has no exchange field. Symmetry lets the spins cant when they lie along some of these directions. The projected form leaves out the energy of that canting, which can exceed the whole anisotropy, and reverse its sign.", "The finest k-mesh has 6,561 points. The directions' energies are summed on it by tetrahedra, which have no smearing but converge more slowly with the k-mesh. The density, the spin and orbital moments and the elements' shares have a Gaussian smearing of 0.1 eV. The PAW data and the cutoff, of 627 eV, are the defaults of the DFT code."]}, "run_times": {"this_property": ["r²SCAN single point (16 atoms, 243 k-points, spin-polarised): 43 s on 8 vCPUs (Intel Xeon).", "NumPy and SciPy, dipolar sum over the spin density: 8 s on 8 vCPUs (Intel Xeon).", "r²SCAN single point with force-theorem magnetic anisotropy, continued from the converged state, 2 runs (16 atoms, 243 k-points, spin-polarised): 6.7 min (1,944-point k-mesh for the non-self-consistent bands) and 20 min (6,561-point k-mesh for the non-self-consistent bands) on 8 vCPUs (Intel Xeon).", "Together these used 3.7 vCPU-hours."]}}